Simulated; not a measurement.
{"formula": "LiGaSi2O6", "space_group": "C2/c", "property": "effective masses", "method": {"name": "r²SCAN without spin–orbit coupling or phonons, as the bare bands' conductivity masses, averaged over each edge's carriers at 300 K", "program": "The DFT code and BoltzTraP2 26.3.1", "known_error": "We have no test on bands as narrow as its holes', whose masses depend strongly on the functional, and whose real carriers often hop as small polarons, while in our tests the electrons' masses of 12 semiconductors were 8% off HSE06's."}, "notes": ["A carrier's mass is the harmonic mean over directions.", "The distance to the next band is the least at one k-point, among the states within 0.1 eV of the edge.", "Coordinates of k are in the reciprocal axes of the conventional cell.", "The remaining notes are on the crystal's structure and ground state.", "The gap in r²SCAN is typically 20 to 30% too narrow, by our tests."], "structure": {"cell": {"a": 9.563, "b": 8.594, "c": 5.274, "beta": 110.34}, "sites": [["Li", "4e", 0, 0.243, 0.25], ["Ga", "4e", 0, 0.5987, 0.25], ["Si", "8f", 0.2026, 0.0912, 0.7383], ["O", "8f", 0.114, 0.4159, 0.1444], ["O", "8f", 0.133, 0.2616, 0.6707], ["O", "8f", 0.1432, -0.0034, 0.4537]], "relaxed_in": "r²SCAN", "starting_structure": "a measured one from the Crystallography Open Database"}, "values": {"electron_mass_mₑ": 0.47, "electron_masses_by_direction_mₑ": {"at 7° from a": 0.43, "along b": 0.46, "at 7° from the normal to the ab plane": 0.5}, "electron_density_of_states_mass_mₑ": 0.46, "effective_density_of_conduction_states_at_300_K_per_cm3": 7.8e+18, "conduction_bottom_at": "Γ", "distance_to_the_next_conduction_band_eV": 2.55, "hole_mass_mₑ": 4.3, "hole_masses_by_direction_mₑ": {"along c": 2.9, "along b": 3.2, "normal to the bc plane": 28}, "hole_density_of_states_mass_mₑ": 6.9, "effective_density_of_valence_states_at_300_K_per_cm3": 4.6e+20, "valence_top_at": "near k = (0, 0.58, 0)", "distance_to_the_next_valence_band_eV": 0.07}, "ground_state": {"method": "r²SCAN", "program": "dft", "energy_above_hull_meV_per_atom": 13, "magnetic_order": "none"}, "run_times": {"this_property": ["r²SCAN single point with band energies, 5 runs (20 atoms, 48 k-points): from 8 s (bands at 146 k-points) to 20 s (bands at 320 k-points) on 16 vCPUs (AMD EPYC), summing to 63 s.", "r²SCAN single point with band energies (20 atoms, 48 k-points, bands at 1 k-point): 13 s on 4 vCPUs (Intel Xeon).", "BoltzTraP2, band interpolation and Boltzmann transport (20 atoms, 6 bands, 479 irreducible k-points): 9 s on 4 vCPUs (AMD EPYC).", "Together these used 18 vCPU-minutes."]}}